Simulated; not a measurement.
{"material": "amorphous Si₆₄B₃₆ oxide", "nominal_atomic_percent": {"B": 12.77, "O": 64.54, "Si": 22.7}, "how_its_cells_were_made": "The learned potential PET-MAD-S 1.6 cooled 6 melts of about 100 atoms (starting temperature 4200 to 4500 K) at 120 K/ps, with its pressure corrected to DFT's, to 45% of their starting temperature, and then to 300 K in a few ps. VASP, in r²SCAN+rVV10 without spin, then relaxed each glass's atoms and volume at 0 K. Springs kept the hot anions from pairing. So fast a quench leaves more disorder than a real glass has, and the composition may really crystallise or unmix.", "cell": "Number 5 of 6. One cell's values scatter about the glass's.", "atoms_in_the_cell": {"B": 14, "O": 67, "Si": 23}, "structure": {"method": "A learned potential's quench, last relaxed in r²SCAN+rVV10 by our DFT code.", "cubic_cell_side_angstrom": 11.431, "positions_angstrom": {"B": [[8.69, 8.15, 5.92], [2.1, 5.56, 2.71], [5.23, 4.71, 5.61], [9.27, 2.74, 0.49], [11.22, 4.92, 2.32], [6.45, 5.94, 2.22], [9.14, 4.97, 10.53], [8.6, 5.01, 6.7], [11.17, 7.69, 5.88], [5.79, 1.53, 3.63], [2.35, 11.41, 7.83], [10.61, 2.76, 3.29], [9.77, 3.16, 8.03], [0.42, 9.9, 7.18]], "O": [[2.74, 6.33, 3.65], [5.68, 2.39, 0.68], [7.21, 7.74, 9.07], [1.69, 1.17, 8.02], [3.23, 1.91, 11.23], [1.07, 0.49, 11.38], [8.41, 5.12, 5.36], [6.33, 2.71, 3.19], [5.79, 5.81, 5.06], [3.25, 4.64, 8.21], [5.55, 6.95, 2.06], [10.15, 10.75, 11.04], [8.6, 1.09, 6.14], [7.87, 9.42, 10.95], [5.57, 5.76, 8.83], [1.61, 3.4, 6.65], [9.48, 3.76, 11.03], [10.13, 5.91, 10.42], [1.1, 6.89, 11.17], [0.23, 1.86, 3.16], [3.46, 5.88, 10.46], [7.87, 5.25, 10.08], [11.04, 2.79, 8.4], [0.22, 8.62, 6.74], [5.56, 0.52, 2.73], [5.65, 9.91, 9.41], [10.22, 8.18, 0.19], [9.85, 7.44, 5.72], [10.77, 10.69, 7.48], [10.19, 1.72, 0.55], [3.35, 7.83, 0.79], [3.86, 4.62, 5.68], [11.2, 11.05, 1.97], [5.29, 1.0, 9.93], [2.64, 8.63, 5.3], [0.58, 6.94, 5.11], [1.39, 11.07, 4.19], [8.34, 11.2, 8.38], [7.84, 5.8, 7.52], [1.59, 8.65, 3.19], [0.94, 4.94, 3.06], [3.37, 10.77, 10.59], [5.72, 7.93, 11.13], [3.16, 0.03, 1.64], [1.7, 10.31, 7.34], [10.43, 3.83, 2.46], [4.83, 3.62, 10.01], [8.62, 9.26, 6.69], [11.25, 1.62, 6.12], [6.03, 3.69, 6.09], [9.66, 2.54, 4.24], [9.69, 9.03, 9.14], [10.84, 5.96, 1.53], [8.17, 2.71, 1.3], [10.25, 11.42, 4.39], [3.85, 10.29, 3.8], [4.01, 2.36, 6.96], [3.68, 11.25, 8.11], [9.6, 4.22, 7.2], [7.48, 6.08, 3.11], [7.58, 7.69, 5.28], [5.12, 9.6, 1.62], [8.68, 2.41, 8.42], [5.46, 1.36, 4.94], [2.55, 5.43, 1.43], [6.35, 4.77, 1.51], [6.42, 1.41, 7.42]], "Si": [[4.27, 4.99, 9.4], [0.69, 2.23, 7.32], [9.34, 10.02, 7.91], [7.34, 6.18, 4.72], [7.13, 6.13, 8.92], [3.16, 3.75, 6.88], [6.67, 3.18, 1.66], [2.66, 0.43, 0.14], [9.92, 1.3, 5.27], [4.93, 8.08, 1.09], [5.49, 2.17, 6.35], [10.96, 6.74, 0.11], [2.37, 9.77, 4.12], [7.99, 1.17, 7.64], [4.53, 11.07, 9.47], [4.45, 10.83, 2.42], [1.89, 7.5, 4.36], [2.6, 6.52, 0.23], [0.1, 0.24, 3.42], [9.48, 9.32, 10.72], [4.76, 2.25, 10.81], [10.99, 0.32, 0.52], [6.61, 8.81, 10.12]]}}, "density": {"method": "The volume that VASP's r²SCAN+rVV10 gave after the learned potential's quench.", "known_error": "It was 4% from the measured density (root mean square) in 45 oxide glasses and dense films.", "g_per_cm3": 2.08}, "thermal_conductivity": {"method": "Calculated by the harmonic theory of Allen and Feldman, in r²SCAN+rVV10 without spin, by our plane-wave PAW DFT code. That relaxed the cell's atoms again at its volume, to 0.003 eV/Å, and found its force constants by perturbation theory, at 500 eV and Γ. They were interpolated to 4×4×4 wavevectors, with the long-ranged forces of the Born charges. A mode's diffusivity sums its couplings to the others by the heat flux, and we gave that sum's delta function a Gaussian's standard deviation of 1.6 meV, which is four spacings of the lower half of the modes. The modes have Bose–Einstein statistics, and the structure is frozen at every temperature. Anharmonicity, the long free paths of sound waves, any electrons' heat and a film's interfaces are left out.", "known_error": "It usually reads low, and it failed its check on films. For about 55 bulk oxide glasses at room temperature, it gave a median 0.8 of the measured value, and 0.65 to 1.1 for eight in ten. About a quarter of those were measured as diffusivities, which we multiplied by our own heat capacities. For 19 oxide and nitride films the median was 0.8 too, but that range was 0.5 to 1.6, and it predicted the changes between one laboratory's films no better than assuming none. In–Zn and In–Ga–Zn oxides read 0.45 to 0.75, and no oxide of Hf or Zr could be checked. Other temperatures are nearly unchecked, and the cold values can be much lower still, as Si₃N₄'s was at 100 K.", "cautions": ["Some of these results are doubtful; see the notes after them."], "at_300_k_w_per_m_k": 0.814, "along_x_y_and_z_at_300_k_w_per_m_k": [0.97, 0.881, 0.59], "by_temperature_w_per_m_k": {"100 K": 0.426, "150 K": 0.571, "200 K": 0.675, "250 K": 0.753, "300 K": 0.814, "400 K": 0.901, "500 K": 0.959, "600 K": 0.998}, "notes_on_the_results": {"cautions": ["In this cell, some interpolated modes away from Γ are imaginary, and are left out."]}}, "dielectric_response": {"method": "Perturbation theory in r²SCAN+rVV10 by our DFT code, on a shifted 2×2×2 mesh, with the ions' part from the harmonic modes at Γ. One soft mode can dominate that part in a cell.", "known_error": "These weren't themselves checked against measurements. In 356 oxide cells both constants were a median 2% above those of a method in VASP, whose static constant erred by about 25% against measured oxides. That one was 1.6 to 1.8 times too high for five of nine films with much La or Zr, and only 0.4 to 0.6 of the four highest measured constants, those of Nb₂O₅, SrTa₂O₆, LaLuO₃ and a bismuth borate.", "electronic_dielectric_constant": 2.12, "static_dielectric_constant": 3.61, "mean_born_charges_e": {"B": 2.24, "O": -1.57, "Si": 3.21}}, "run_times": ["r²SCAN+rVV10 relaxation, perturbation theory with a field and Allen–Feldman sums in our DFT code (104 atoms): 445 s on 16 vCPUs (AMD EPYC)."]}